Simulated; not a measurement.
{"formula": "La7CuBr12", "space_group": "R-3", "property": "relaxed structure and formation energy", "method": {"name": "r²SCAN+rVV10", "program": "dft"}, "notes": ["The hull is built from a list of measured and predicted phases of these elements, in the same method. Most of those were relaxed by a learned potential and then loosely by DFT, which in a few left the potential's cell as it was.", "In our tests the cohesive energies of 22 transition metals missed by 0.4 eV per atom on average, and a compound carries its elements' errors in proportion.", "The states at the Fermi level are averaged over about 0.1 eV.", "A label such as La1 counts that element's sites, in the structure's order.", "The formation energy is relative to double hcp La, fcc Cu and solid Br₂.", "Our list of phases has no other structure of this formula, so none was compared.", "r²SCAN binds monovalent Cu in halides too weakly against divalent Cu and the metal, by 0.3 to 0.5 eV for each Cu atom in our tests against measurement. So it makes the real CuCl, CuBr and CuI unstable, and halides with less Cu too stable."], "structure": {"cell": {"a": 15.37, "c": 10.043}, "sites": [["La", "3a", 0, 0, 0], ["La", "18f", 0.0448, 0.1674, 0.3304], ["Cu", "3b", 0, 0, 0.5], ["Br", "18f", 0.0286, 0.5915, 0.1625], ["Br", "18f", 0.0513, 0.1922, 0.8506]], "relaxed_in": "r²SCAN+rVV10", "before_relaxation": {"source": "a calculated one from the Alexandria database", "space_group": "R-3", "cell": {"a": 15.677, "c": 10.272}, "sites": [["La", "3a", 0, 0, 0], ["La", "18f", 0.0414, 0.166, 0.335], ["Cu", "3b", 0, 0, 0.5], ["Br", "18f", 0.0288, 0.5847, 0.1615], ["Br", "18f", 0.0466, 0.184, 0.8459]]}}, "values": {"formation_energy_eV_per_atom": -1.838, "energy_above_hull_meV_per_atom": 53, "cohesive_energy_eV_per_atom": 4.41, "band_gap_eV": 0.0, "states_at_fermi_level_per_eV_per_atom": 0.4, "unenhanced_sommerfeld_coefficient_mJ_per_K2_per_mol_of_atoms": 0.95, "density_g_per_cm3": 4.84, "volume_Å3_per_atom": 34.25, "magnetic_order": "none", "dimensions_of_bonding": 3, "is_polar": false, "nearest_neighbours_Å": {"La–Cu": 2.87, "La–Br": 3.02}, "neighbours": {"La1": "6 Br at 3.04 Å [LaBr₆ octahedron, angles 82 to 98°]", "La2": "1 Cu at 2.87 Å, 5 Br at 3.02 to 3.10 Å and 5 La (2 at 4.00, 1 at 4.04 and 2 at 4.11 Å)", "Cu": "6 La at 2.87 Å [octahedron]", "Br1": "3 La (1 at 3.02, 1 at 3.05 and 1 at 3.10 Å)", "Br2": "3 La (1 at 3.04 and 2 at 3.09 Å)"}, "lowest_mixture_of_other_formulas": [{"formula": "La2Br5", "space_group": "P2_1/m", "share_of_atoms": 0.613, "formation_energy_eV_per_atom": -2.213, "structure_is_from": "the Materials Project"}, {"formula": "La8Cu4Br7", "space_group": "C2/m", "share_of_atoms": 0.237, "formation_energy_eV_per_atom": -1.244, "structure_is_by_analogy": true}, {"formula": "LaBr", "space_group": "P6_3/mmc", "share_of_atoms": 0.15, "formation_energy_eV_per_atom": -1.605, "structure_is_by_analogy": true}], "energy_above_that_mixture_meV_per_atom": 53}, "notes_on_the_results": {"notes": ["DFT reaches this structure both by itself and after a learned potential has taken the relaxation's first steps. No distortion of lower symmetry was looked for, except any that an order of spins or orbitals brings, so the crystal may be unstable against one.", "Through its 6 Br, La1 shares edges with 6 La. Through its 5 Br, La2 shares edges with 2 La, and corners with 6 La (La–Br–La 81 to 175°). That count leaves out Cu.", "No lower state came from starting with parallel spins."], "on_the_method": {"known_error": "On compounds with a large volume per atom in our tests, it missed measured formation enthalpies by 0.06 eV per atom and volumes by 1.7% on average. Its competing phases and elements may have used any of our builds. Put on one zero, their energies agreed within 0.13 meV per atom in nine of ten, but about one magnetic run in fifty ended in another state."}}, "run_times": {"relaxation_and_ground_state": ["The learned potential PET-MAD, first guess at the structure, which DFT may not use (20 atoms): 17 s on 4 vCPUs (AMD EPYC).", "r²SCAN+rVV10 single point, 5 runs (20 atoms): from 14 s (3×3×3 k-mesh, light settings) to 83 s (3×3×3 k-mesh, spin-polarised) on 4 vCPUs, summing to 3.3 min.", "r²SCAN+rVV10 single point (20 atoms, 3×3×3 k-mesh, spin-polarised): 20 s on 16 vCPUs (Intel Xeon).", "r²SCAN+rVV10 relaxation, 2 runs (20 atoms, spin-polarised): 6 s (3×3×3 k-mesh, 6 steps) and 8 s (4×4×4 k-mesh, 9 steps) on one H100 GPU.", "r²SCAN+rVV10 relaxation (20 atoms, 4×4×4 k-mesh, spin-polarised, 9 steps): 90 s on 16 vCPUs (Intel Xeon 6975P-C).", "r²SCAN+rVV10 relaxation, 2 runs (20 atoms): 28 s (4×4×4 k-mesh, 2 steps) and 98 s (3×3×3 k-mesh, spin-polarised, 6 steps) on 4 vCPUs.", "r²SCAN+rVV10 single point with band energies (20 atoms, 80 k-points, bands at 84 k-points): 2.9 min on 4 vCPUs (Intel Xeon Platinum 8259CL).", "Together these used 64 vCPU-minutes and 14 s of an H100."]}}